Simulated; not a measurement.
{"formula": "Zn2In2S5", "space_group": "R3m", "property": "surface energy and band edges", "of": {"face": "(0 1 -1 11)", "terminations": ["S, with In2S2 at 0.21 Å beneath it as cut", "S, with Zn at 0.15 Å beneath it as cut"]}, "method": {"name": "r²SCAN+rVV10 on a slab", "program": "dft"}, "notes": ["The cut breaks 5.3 In–S (2.45 to 2.68 Å) and 4.0 Zn–S (2.32 to 2.47 Å) bonds per nm², for the two new faces together.", "The slab's two sides differ, so its energy and stress are their means, and any pair of numbers is in the order of the terminations.", "The slab is bare and stoichiometric. A learned potential (PET-OMat) chose its cut."], "caution": "Some of these results are doubtful; see the notes after them.", "values": {"mean_surface_energy_J_per_m2": null, "ionisation_energy_eV": null, "electron_affinity_eV": null}, "structure": {"cell": {"a": 3.864, "c": 45.492}, "sites": [["Zn", "3a", 0, 0, 0], ["Zn", "3a", 0, 0, 0.1691], ["In", "3a", 0, 0, 0.407], ["In", "3a", 0, 0, 0.585], ["S", "3a", 0, 0, 0.0961], ["S", "3a", 0, 0, 0.2233], ["S", "3a", 0, 0, 0.3522], ["S", "3a", 0, 0, 0.4886], ["S", "3a", 0, 0, 0.951]], "relaxed_in": "r²SCAN+rVV10", "starting_structure": "a calculated one from the Materials Project", "slab": {"atoms": 54, "thickness_A": 15.6, "surface_cell": {"a": 3.86, "b": 19.6, "gamma": 84.3}}}, "ground_state": {"method": "r²SCAN+rVV10", "program": "dft", "energy_above_hull_meV_per_atom": 86, "magnetic_order": "none"}, "notes_on_the_results": {"notes": ["As cut, the slab has an electric field inside, from a polar cut or from charge that passes between its sides, and it wasn't relaxed. Another termination of this face needn't have one. Such a field tilts a slab's levels, and makes its energy depend on its thickness. So its figures are unreliable, and none is given as a value.", "The remaining notes are on the crystal's structure and ground state.", "In r²SCAN+rVV10, a gap as narrow as this crystal's is often half the real one, or less."], "on_the_method": {"known_error": "None applies, since it gives no value."}}, "run_times": {"this_property": ["The learned potential PET-OMat, first guess at the structure, which DFT may not use (9 atoms): 9 s on 4 vCPUs (AMD EPYC).", "The learned potential PET-OMat, screening and relaxations of candidate slabs, 5 runs (at most 128 atoms): from 82 s (1 face) to 7.3 min (14 faces) on 16 vCPUs (AMD EPYC), summing to 15 min.", "r²SCAN+rVV10 single point, 3 runs: from 15 s (9 atoms, 192 k-points) to 19 s (9 atoms, 176 k-points) on 4 vCPUs (AMD EPYC), summing to 53 s.", "r²SCAN+rVV10 single point, 26 runs: from 13 s (9 atoms, 208 k-points) to 8.6 min (108 atoms, 28 k-points, cell with vacuum) on 16 vCPUs (AMD EPYC), summing to 50 min.", "r²SCAN+rVV10 relaxation in a fixed cell (36 atoms, 12 k-points, cell with vacuum, 16 steps): 1.8 min on 16 vCPUs (AMD EPYC).", "r²SCAN+rVV10 single point with band energies, 2 runs (9 atoms, bands at 1 k-point): 7 s (121 k-points) and 8 s (100 k-points) on 4 vCPUs (AMD EPYC).", "HSE06 single point with band energies (9 atoms, 100 k-points, bands at 1 k-point): 31 s on 16 vCPUs (Intel Xeon).", "Together these used 18 vCPU-hours.", "These runs were for 7 cuts of its faces together."]}}